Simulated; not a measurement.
{"material": "Co(0001) on Si₂N₂O(110) (sinoite structure)", "family": "metal films on covalent crystals", "design": {"metal": "Co(0001)", "substrate": "Si2N2O(110)"}, "interface": "Co(0001) on Si₂N₂O(110) (sinoite structure)", "metal_structure": "hcp", "model": "A clean film on a clean face, at 0 K. It is strained to a common cell with at least six of its atoms to a layer, and never to a smaller one or a multiple of that, even where the two lattices match, so it usually meets the face at many different sites. The work of adhesion is the work to part them, or twice the metal's surface energy if that is less. The contact angle follows from it by the Young–Dupré equation.", "method": "r²SCAN+rVV10 with PAW at 450 eV, in the DFT code. The learned potential PET-MAD searched for the face's reconstruction and the film's placing, and DFT relaxed the lowest that it found, with the ceramic's lower half held and the film's outer layers rigid. There is no dipole correction. Each material's crystal and surface energy, and an insulator's band edges, were calculated once beforehand, and aren't among this design's timed runs.", "check_against_measurements": {"summary": "This method failed its check. The work of adhesion was compared with published wetting, mostly read at second hand. Nearly all is of liquid drops, whose works were divided by 0.78, the median ratio of the liquids' measured tensions to the calculated surface energies. On 27 pairs, changes were 0.65 J/m² off, where 0.45 was allowed and predicting none gives 0.61, and the values were 0.7 J/m² too high on average, perhaps because the measured faces were oxidised. Changes of metal on one crystal were 0.44 off, against 0.70, and changes of crystal 0.92, against 0.36. The angle was not scored, and the height and the barrier are unchecked. Only six of the listed crystals were compared, and no film of Sb, Bi or a compound.", "properties": {}}, "warnings": ["The pair was screened for reactions by a potential with no spin, which can miss this metal's."], "work_of_adhesion_J_per_m2": 2.05, "work_to_part_J_per_m2": 2.05, "work_to_part_before_sides_relax_J_per_m2": 3.13, "work_to_part_by_PET_MAD_J_per_m2": 2.09, "contact_angle_degrees": 101, "metal_surface_energy_J_per_m2": 2.55, "ceramic_surface_energy_mean_of_both_faces_J_per_m2": 2.17, "first_layer_above_highest_ceramic_atom_angstrom": 1.86, "first_layer_to_nearest_ceramic_atom": {"Co–N": {"least_angstrom": 1.85, "mean_angstrom": 2.78}, "Co–Si": {"least_angstrom": 2.23, "mean_angstrom": 2.83}, "Co–O": {"least_angstrom": 2.76, "mean_angstrom": 3.28}}, "in_the_top_angstrom_of_a_cell_of_the_bare_face": "1 N, 1 Si and 1 O", "area_angstrom2": 75.8, "film_principal_strains": [0.0212, -0.0598], "angle_as_laid_between_film_shortest_in_plane_bond_and_face_shortest_repeat_degrees": 17.1, "k_mesh": [4, 3, 1], "electron_barrier_with_HSE06_edges_eV": 4.17, "ceramic_HSE06_gap_on_its_mesh_eV": 6.68, "barrier_range_over_the_middle_atoms_eV": 0.37, "barrier_definition": "The bulk's HSE06 conduction edge, lined up on the electrostatic potential at the slab's middle atoms, less the slab's r²SCAN+rVV10 Fermi level. The range is the span of those atoms' line-ups. That span is between single sites of a thin, relaxed slab, and isn't the mean's error. In 173 test designs the innermost atoms alone moved the mean by at most about 0.25 eV.", "bulk_HSE06_and_r2SCAN_edges_seconds_on_16_CPUs": 11, "crystals": ["Si₂N₂O is indexed in Cmc21, with a = 8.867 Å, b = 5.481 Å, c = 4.845 Å, as DFT relaxed it. It started from the Crystallography Open Database's entry 2000185, which PET-MAD relaxed first."], "structure_relaxed_by_PET_MAD": {"cell_angstrom": [[4.845, 5.212, 0.0], [-9.69, 5.212, 0.0], [0.0, 0.0, 26.607]], "elements": ["N", "N", "N", "Si", "Si", "Si", "O", "O", "O", "N", "N", "N", "Si", "Si", "Si", "Si", "Si", "Si", "N", "N", "N", "O", "O", "O", "Si", "Si", "Si", "N", "N", "N", "N", "N", "N", "Si", "Si", "Si", "O", "O", "O", "N", "N", "N", "Si", "Si", "Si", "Si", "Si", "Si", "N", "N", "N", "O", "O", "O", "Si", "Si", "Si", "N", "N", "N", "Co", "Co", "Co", "Co", "Co", "Co", "Co", "Co", "Co", "Co", "Co", "Co", "Co", "Co", "Co", "Co", "Co", "Co", "Co", "Co", "Co", "Co", "Co", "Co", "Co", "Co", "Co", "Co", "Co", "Co", "Co", "Co", "Co", "Co", "Co", "Co", "Co", "Co", "Co", "Co", "Co", "Co", "Co", "Co", "Co", "Co", "Co", "Co", "Co", "Co", "Co", "Co", "Co", "Co", "Co", "Co", "Co", "Co", "Co", "Co"], "positions_angstrom": [[-4.111, 8.707, 5.5], [0.734, 3.495, 5.5], [-4.111, 3.495, 5.5], [-2.609, 9.068, 5.913], [2.236, 3.856, 5.913], [-2.609, 3.856, 5.913], [-2.027, 5.338, 6.029], [-6.872, 5.338, 6.029], [2.818, 5.338, 6.029], [-1.66, 7.904, 6.653], [-6.505, 7.904, 6.653], [-1.66, 2.692, 6.653], [-4.81, 2.925, 6.9], [-4.81, 8.137, 6.9], [0.035, 2.925, 6.9], [-2.415, 6.454, 7.186], [-7.26, 6.454, 7.186], [2.43, 6.454, 7.186], [-4.095, 6.64, 7.472], [0.75, 1.427, 7.472], [0.75, 6.64, 7.472], [-4.623, 9.217, 8.137], [0.222, 4.005, 8.137], [-4.623, 4.005, 8.137], [-0.002, 5.551, 8.589], [-4.847, 5.551, 8.589], [-0.002, 0.339, 8.589], [-1.678, 5.931, 8.65], [-6.523, 5.931, 8.65], [3.167, 5.931, 8.65], [-4.09, 5.705, 10.13], [-8.936, 5.758, 10.121], [0.751, 5.724, 10.12], [-2.422, 6.084, 10.201], [-7.257, 6.108, 10.212], [2.422, 6.106, 10.213], [-2.172, 7.619, 10.652], [-6.967, 7.582, 10.843], [-2.176, 2.387, 10.818], [-6.505, 4.983, 11.279], [3.175, 4.991, 11.298], [-1.67, 4.993, 11.332], [0.014, 5.204, 11.585], [-4.844, 5.236, 11.61], [-4.84, 10.444, 11.58], [-2.424, 8.743, 11.805], [2.437, 3.557, 11.923], [-2.415, 3.548, 11.945], [-4.089, 9.006, 12.101], [0.748, 3.76, 12.143], [-4.088, 3.813, 12.227], [-4.602, 6.46, 12.662], [0.29, 1.169, 12.695], [0.363, 6.374, 12.666], [-0.041, 7.86, 13.258], [-4.782, 7.969, 13.3], [0.059, 2.668, 13.316], [-1.719, 8.169, 13.229], [-6.467, 8.458, 13.452], [-1.658, 3.019, 13.435], [-1.623, 6.121, 15.248], [0.064, 7.83, 15.405], [-2.206, 8.492, 15.014], [-4.482, 9.149, 15.299], [-6.767, 9.747, 14.969], [-9.028, 10.682, 15.164], [1.574, 9.606, 15.274], [-0.673, 10.268, 15.282], [-2.942, 10.91, 15.259], [-5.202, 11.477, 15.297], [-7.343, 12.416, 14.944], [-3.908, 6.788, 15.244], [-1.427, 12.657, 15.124], [-3.694, 13.317, 15.285], [-5.873, 14.25, 15.118], [-0.247, 6.417, 17.192], [1.413, 8.184, 17.186], [-0.924, 8.908, 17.182], [-3.156, 9.558, 17.154], [-5.45, 10.228, 17.19], [-7.648, 10.997, 16.986], [2.948, 9.966, 17.14], [0.696, 10.619, 17.168], [-1.576, 11.333, 17.135], [-3.83, 11.98, 17.178], [-6.051, 12.721, 17.107], [-2.531, 7.186, 17.13], [-4.816, 7.82, 17.16], [-7.073, 8.56, 17.133], [-4.479, 14.522, 17.109], [-1.601, 6.094, 19.103], [0.014, 7.831, 19.103], [-2.247, 8.526, 19.103], [-4.508, 9.221, 19.103], [-6.769, 9.916, 19.103], [-9.03, 10.611, 19.103], [1.629, 9.568, 19.103], [-0.632, 10.263, 19.103], [-2.893, 10.958, 19.103], [-5.154, 11.653, 19.103], [-7.415, 12.348, 19.103], [-3.862, 6.788, 19.103], [-1.278, 12.696, 19.103], [-3.539, 13.39, 19.103], [-5.8, 14.085, 19.103], [-0.309, 6.441, 21.107], [1.306, 8.178, 21.107], [-0.955, 8.873, 21.107], [-3.216, 9.568, 21.107], [-5.477, 10.263, 21.107], [-7.738, 10.958, 21.107], [2.921, 9.916, 21.107], [0.66, 10.611, 21.107], [-1.601, 11.306, 21.107], [-3.862, 12.0, 21.107], [-6.123, 12.696, 21.107], [-2.57, 7.136, 21.107], [-4.831, 7.831, 21.107], [-7.092, 8.526, 21.107], [-4.508, 14.433, 21.107]]}, "structure_relaxed_by_DFT": {"cell_angstrom": [[4.845, 5.212, 0.0], [-9.69, 5.212, 0.0], [0.0, 0.0, 26.607]], "elements": ["N", "N", "N", "Si", "Si", "Si", "O", "O", "O", "N", "N", "N", "Si", "Si", "Si", "Si", "Si", "Si", "N", "N", "N", "O", "O", "O", "Si", "Si", "Si", "N", "N", "N", "N", "N", "N", "Si", "Si", "Si", "O", "O", "O", "N", "N", "N", "Si", "Si", "Si", "Si", "Si", "Si", "N", "N", "N", "O", "O", "O", "Si", "Si", "Si", "N", "N", "N", "Co", "Co", "Co", "Co", "Co", "Co", "Co", "Co", "Co", "Co", "Co", "Co", "Co", "Co", "Co", "Co", "Co", "Co", "Co", "Co", "Co", "Co", "Co", "Co", "Co", "Co", "Co", "Co", "Co", "Co", "Co", "Co", "Co", "Co", "Co", "Co", "Co", "Co", "Co", "Co", "Co", "Co", "Co", "Co", "Co", "Co", "Co", "Co", "Co", "Co", "Co", "Co", "Co", "Co", "Co", "Co", "Co", "Co", "Co", "Co"], "positions_angstrom": [[-4.111, 8.707, 5.5], [0.734, 3.495, 5.5], [-4.111, 3.495, 5.5], [-2.609, 9.068, 5.913], [2.236, 3.856, 5.913], [-2.609, 3.856, 5.913], [-2.027, 5.338, 6.029], [-6.872, 5.338, 6.029], [2.818, 5.338, 6.029], [-1.66, 7.904, 6.653], [-6.505, 7.904, 6.653], [-1.66, 2.692, 6.653], [-4.81, 2.925, 6.9], [-4.81, 8.137, 6.9], [0.035, 2.925, 6.9], [-2.415, 6.454, 7.186], [-7.26, 6.454, 7.186], [2.43, 6.454, 7.186], [-4.095, 6.64, 7.472], [0.75, 1.427, 7.472], [0.75, 6.64, 7.472], [-4.623, 9.217, 8.137], [0.222, 4.005, 8.137], [-4.623, 4.005, 8.137], [-0.002, 5.551, 8.589], [-4.847, 5.551, 8.589], [-0.002, 0.339, 8.589], [-1.678, 5.931, 8.65], [-6.523, 5.931, 8.65], [3.167, 5.931, 8.65], [-4.1, 5.721, 10.137], [-8.94, 5.774, 10.123], [0.747, 5.741, 10.119], [-2.43, 6.114, 10.191], [-7.26, 6.144, 10.205], [2.415, 6.143, 10.201], [-2.201, 7.667, 10.591], [-6.97, 7.636, 10.78], [-2.198, 2.451, 10.732], [-6.517, 5.031, 11.295], [3.162, 5.047, 11.312], [-1.677, 5.045, 11.339], [0.013, 5.234, 11.587], [-4.846, 5.261, 11.623], [-4.844, 10.47, 11.585], [-2.442, 8.772, 11.758], [2.432, 3.585, 11.894], [-2.423, 3.577, 11.902], [-4.111, 9.012, 12.09], [0.74, 3.776, 12.129], [-4.089, 3.836, 12.232], [-4.572, 6.457, 12.709], [0.33, 1.171, 12.72], [0.381, 6.391, 12.678], [-0.028, 7.878, 13.27], [-4.83, 7.981, 13.281], [0.02, 2.684, 13.275], [-1.697, 8.199, 13.167], [-6.506, 8.422, 13.41], [-1.672, 3.006, 13.354], [-1.576, 6.121, 15.372], [0.1, 7.789, 15.497], [-2.248, 8.458, 14.912], [-4.447, 9.088, 15.419], [-6.744, 9.766, 14.968], [-8.987, 10.597, 15.347], [1.586, 9.604, 15.377], [-0.708, 10.205, 15.45], [-2.966, 10.901, 15.361], [-5.232, 11.507, 15.392], [-7.423, 12.343, 14.823], [-3.899, 6.754, 15.373], [-1.371, 12.635, 15.264], [-3.657, 13.336, 15.305], [-5.873, 14.109, 15.254], [-0.135, 6.452, 17.38], [1.514, 8.19, 17.302], [-0.811, 8.869, 17.363], [-3.037, 9.558, 17.272], [-5.325, 10.261, 17.339], [-7.533, 11.015, 17.14], [3.076, 9.972, 17.284], [0.805, 10.627, 17.341], [-1.48, 11.348, 17.332], [-3.707, 12.024, 17.327], [-5.957, 12.762, 17.254], [-2.431, 7.181, 17.258], [-4.714, 7.819, 17.349], [-6.947, 8.596, 17.21], [-4.344, 14.488, 17.32], [-1.608, 6.071, 19.368], [0.007, 7.808, 19.368], [-2.254, 8.504, 19.368], [-4.515, 9.198, 19.368], [-6.776, 9.893, 19.368], [-9.036, 10.588, 19.368], [1.622, 9.546, 19.368], [-0.639, 10.241, 19.368], [-2.9, 10.936, 19.368], [-5.16, 11.631, 19.368], [-7.422, 12.326, 19.368], [-3.869, 6.766, 19.368], [-1.285, 12.673, 19.368], [-3.546, 13.368, 19.368], [-5.806, 14.063, 19.368], [-0.316, 6.419, 21.372], [1.299, 8.156, 21.372], [-0.962, 8.851, 21.372], [-3.222, 9.546, 21.372], [-5.484, 10.241, 21.372], [-7.744, 10.936, 21.372], [2.914, 9.893, 21.372], [0.653, 10.588, 21.372], [-1.608, 11.283, 21.372], [-3.868, 11.978, 21.372], [-6.13, 12.673, 21.372], [-2.576, 7.114, 21.372], [-4.838, 7.808, 21.372], [-7.098, 8.504, 21.372], [-4.514, 14.411, 21.372]]}, "run_times": ["search of a film's placings with PET-MAD (120 atoms): 87 s on 16 vCPUs (AMD EPYC).", "r²SCAN+rVV10 relaxation of a slab (120 atoms): 1,433 s on 60 vCPUs (AMD EPYC).", "r²SCAN+rVV10 relaxation of a slab, 4 runs (60 atoms): 43 to 1,964 s each on 16 vCPUs (AMD EPYC).", "r²SCAN+rVV10 levels of a slab (120 atoms): 168 s on 60 vCPUs (Intel Xeon)."]}